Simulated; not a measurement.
{"formula": "NaCoScCl6", "space_group": "P-31c", "property": "magnetic ground state among collinear orders", "method": {"name": "r²SCAN+U (U = 2.3 eV on Co)", "program": "dft", "known_error": "On oxides and halides with a U in our tests, it told rightly whether a magnet has a net moment or is an antiferromagnet in 158 of 184, missed measured ordered moments by 0.3 μB on average, and gave an order to 10 of 11 that really have none. Its competing phases and elements may have used any of our builds. Put on one zero, their energies agreed within 0.13 meV per atom in nine of ten, but about one magnetic run in fifty ended in another state."}, "notes": ["The moments are spins alone, and a site's is that within a sphere whose radius is about 0.4 of its atom's shortest bond.", "In our tests on five chlorides and bromides, the gap in r²SCAN with a U was up to 1.5 eV too narrow."], "caution": "Some of these results are doubtful; see the notes after them.", "values": {"magnetic_order": "ferromagnetic", "kind_of_order_is_decided_in_this_method": false, "net_moment_μB_per_formula_unit": 3.0, "magnetisation_T": 0.16, "site_moments_μB": {"Co": 2.69, "Cl": 0.03}, "list_of_orders": [{"order": "spins opposed in 2/3 of the Co–Co pairs at 6.37 Å and 2/3 at 7.14 Å", "energy_meV_per_magnetic_atom": -0.1}, {"order": "spins opposed in 2/3 of the Co–Co pairs at 6.37 Å and half at 7.14 Å", "energy_meV_per_magnetic_atom": -0.1}, {"order": "spins opposed in 2/3 of the Co–Co pairs at 6.37 Å and 1/3 at 7.14 Å", "energy_meV_per_magnetic_atom": -0.1}, {"order": "spins opposed in none of the Co–Co pairs at 6.37 Å and all at 7.14 Å", "energy_meV_per_magnetic_atom": -0.1}, {"order": "parallel spins", "energy_meV_per_magnetic_atom": 0}]}, "structure": {"cell": {"a": 6.366, "c": 12.25}, "sites": [["Na", "2b", 0, 0, 0], ["Co", "2c", "1/3", "2/3", 0.25], ["Sc", "2d", "2/3", "1/3", 0.25], ["Cl", "12i", 0.0038, 0.3593, 0.1364]], "relaxed_in": "r²SCAN+U (U = 2.3 eV on Co)", "starting_structure": "a calculated one from the Alexandria database"}, "ground_state": {"method": "r²SCAN+U", "program": "dft", "energy_above_hull_meV_per_atom": 3}, "notes_on_the_results": {"notes": ["By their coarse meshes of k-points, the list's energies can be several meV off.", "The lowest orders that were compared lie within 1 meV per magnetic atom of each other, so in this method the crystal would order only below about 10 K, if at all, unless other pairs of spins couple more strongly.", "The magnetic order is undecided, since the lowest states are too close to rank with confidence. One of them has opposed spins and no net moment, and the values are for another.", "No state is clearly lower than this one, of those found from seven collinear starts. The list's distances and energies, per Co, are from rougher runs with fewer k-points, on the structure relaxed from parallel spins. With the two compared states relaxed and with the full k-points, the lowest of them lies 0.1 meV per Co below this state, which is too little to count. The list leaves out further states, from 0.0 up.", "The electrons with a U may settle in several states, and this is the lowest that a search found in this cell."]}}